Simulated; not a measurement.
{"formula": "Zr2Fe5SiB2", "space_group": "Pm", "property": "electric field gradients and quadrupole couplings", "method": {"name": "r²SCAN", "program": "dft", "known_error": "In our tests on 74 crystals, none a known magnet or with a U, 83 quadrupole couplings lay typically 10% from the measured ones, but small ones can be far off, and in four salts with nearly degenerate d orbitals Fe's Mössbauer splittings were mostly 1.6 to 3 times too large."}, "notes": ["The gradients are for atoms at rest. Vzz is the tensor's principal value of largest size. A coupling is the size of eQVzz/h, for the isotope's tabulated quadrupole moment Q (Stone, IAEA, INDC(NDS)-0833, 2021). A site's number counts its element's sites in the structure's order.", "The gradients are those of the magnetic state, whose order, uneven filling of the orbitals or slight distortion can give a site a gradient or an asymmetry that the structure's symmetry forbids. Where it makes a site's atoms differ, the largest is given. An NQR line leaves out the hyperfine field of that order, which would split it.", "The remaining notes are on the crystal's structure and ground state.", "r²SCAN puts the magnetic metals Cr, Fe and Co too low in energy beside many of their compounds, so one that has been made can seem unstable, most of all where that element is among its competing phases.", "r²SCAN can give a metal moments that are too large, or that the real one lacks, and can choose the wrong order."], "caution": "Some of these results are doubtful; see the notes after them.", "values": {"sites": {"Zr1": {"Vzz_1e21_V_per_m2": -6.48, "asymmetry": 0.09, "isotope": "91Zr", "quadrupole_coupling_size_MHz": 27.6, "highest_NQR_line_MHz": 8.26}, "Zr2": {"Vzz_1e21_V_per_m2": -8.03, "asymmetry": 0.08, "isotope": "91Zr", "quadrupole_coupling_size_MHz": 34.2, "highest_NQR_line_MHz": 10.2}, "Zr3": {"Vzz_1e21_V_per_m2": -6.66, "asymmetry": 0.07, "isotope": "91Zr", "quadrupole_coupling_size_MHz": 28.4, "highest_NQR_line_MHz": 8.5}, "Zr4": {"Vzz_1e21_V_per_m2": -7.25, "asymmetry": 0.12, "isotope": "91Zr", "quadrupole_coupling_size_MHz": 30.8, "highest_NQR_line_MHz": 9.22}, "Fe1": {"Vzz_1e21_V_per_m2": -2.18, "asymmetry": 0.77}, "Fe2": {"Vzz_1e21_V_per_m2": -2.18, "asymmetry": 0.59}, "Fe3": {"Vzz_1e21_V_per_m2": -2.83, "asymmetry": 0.65}, "Fe4": {"Vzz_1e21_V_per_m2": 1.11, "asymmetry": 0.74}, "Fe5": {"Vzz_1e21_V_per_m2": 1.76, "asymmetry": 0.55}, "Fe6": {"Vzz_1e21_V_per_m2": 2.08, "asymmetry": 0.99}, "Fe7": {"Vzz_1e21_V_per_m2": 2.09, "asymmetry": 0.15}, "Fe8": {"Vzz_1e21_V_per_m2": -1.56, "asymmetry": 0.45}, "Fe9": {"Vzz_1e21_V_per_m2": 0.83, "asymmetry": 0.94}, "Fe10": {"Vzz_1e21_V_per_m2": 1.98, "asymmetry": 0.48}, "Si1": {"Vzz_1e21_V_per_m2": 2.06, "asymmetry": 0.49}, "Si2": {"Vzz_1e21_V_per_m2": 1.55, "asymmetry": 0.31}, "B1": {"Vzz_1e21_V_per_m2": 0.14, "asymmetry": 0.55, "Vzz_axis": "at 86° to its shortest bond (to Fe)", "isotope": "11B", "quadrupole_coupling_size_MHz": 0.14, "highest_NQR_line_MHz": 0.073}, "B2": {"Vzz_1e21_V_per_m2": -0.09, "asymmetry": 0.75, "Vzz_axis": "along b", "isotope": "11B", "quadrupole_coupling_size_MHz": 0.091, "highest_NQR_line_MHz": 0.05}, "B3": {"Vzz_1e21_V_per_m2": -0.17, "asymmetry": 0.08, "Vzz_axis": "along b", "isotope": "11B", "quadrupole_coupling_size_MHz": 0.166, "highest_NQR_line_MHz": 0.083}, "B4": {"Vzz_1e21_V_per_m2": -0.09, "asymmetry": 0.69, "Vzz_axis": "along b", "isotope": "11B", "quadrupole_coupling_size_MHz": 0.088, "highest_NQR_line_MHz": 0.047}}}, "structure": {"cell": {"a": 8.59, "b": 3.05, "c": 8.78, "beta": 90.23}, "sites": [["Zr", "1a", 0, 0, 0], ["Zr", "1a", 0.1293, 0, 0.5106], ["Zr", "1a", 0.4912, 0, 0.163], ["Zr", "1a", 0.6291, 0, 0.6592], ["Fe", "1b", 0.0203, 0.5, 0.2617], ["Fe", "1b", 0.0907, 0.5, 0.7665], ["Fe", "1b", 0.2516, 0.5, 0.0497], ["Fe", "1b", 0.3056, 0.5, 0.3343], ["Fe", "1b", 0.3735, 0.5, 0.6194], ["Fe", "1b", 0.5347, 0.5, 0.9057], ["Fe", "1b", 0.5877, 0.5, 0.4021], ["Fe", "1b", 0.7573, 0.5, 0.1262], ["Fe", "1b", 0.8092, 0.5, 0.8373], ["Fe", "1b", 0.8718, 0.5, 0.5538], ["Si", "1a", 0.31, 0, 0.8328], ["Si", "1a", 0.8036, 0, 0.3483], ["B", "1a", 0.1944, 0, 0.211], ["B", "1a", 0.4249, 0, 0.4567], ["B", "1a", 0.6987, 0, 0.9612], ["B", "1a", 0.9274, 0, 0.7131]], "relaxed_in": "r²SCAN", "starting_structure": "a calculated one from the Alexandria database"}, "ground_state": {"method": "r²SCAN", "program": "dft", "energy_above_hull_meV_per_atom": 229, "magnetic_order": "ferrimagnetic", "kind_of_order_is_decided_in_this_method": false}, "notes_on_the_results": {"notes": ["By Löwdin's projections, B1's p orbital along the axis of Vzz holds 0.96 electrons, and the two across it 0.94 each on average; B2's p orbital along the axis of Vzz holds 0.94 electrons, and the two across it 0.95 each on average; B3's p orbital along the axis of Vzz holds 0.95 electrons, and the two across it 0.95 each on average. These counts move charge from anions to cations, so they compare only between sites with like neighbours, and to about 0.03 electron. In our tests an imbalance of under 0.2 electron followed the gradient poorly.", "At Zr1, Zr2, Zr3, Zr4, Fe1, Fe2, Fe3, Fe4, Fe5, Fe6, Fe7, Fe8, Fe9, Fe10, Si1 and Si2, a coarser mesh of k-points may change the gradient by up to a quarter, or by 0.04 × 10²¹ V/m² where it is small.", "Where the asymmetry is near 1, Vzz's sign and axis say little.", "The remaining notes are on the crystal's structure and ground state.", "The crystal's relaxation began in space group P4/mbm with 20 atoms in the primitive cell, and didn't keep that symmetry.", "The magnetic order is undecided, since the lowest states are too close to rank with confidence."]}, "run_times": {"this_property": ["r²SCAN single point with electric field gradients, 2 runs (20 atoms, spin-polarised): 9.8 min (352 k-points) and 13 min (816 k-points) on 16 vCPUs (Intel Xeon).", "r²SCAN single point (20 atoms, 352 k-points, spin-polarised): 10 min on 16 vCPUs (Intel Xeon).", "Together these used 8.7 vCPU-hours."]}}